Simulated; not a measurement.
{"formula": "Mg4Pd9Al24", "space_group": "P-1", "property": "electric field gradients and quadrupole couplings", "method": {"name": "r²SCAN", "program": "our DFT code", "known_error": "In our tests on 74 crystals, 83 quadrupole couplings of various elements lay typically 10% from the measured ones, and within 25% four times in five, though small ones can be far off."}, "notes": ["The gradients are for atoms at rest. Vzz is the tensor's principal value of largest size. A coupling is the size of eQVzz/h, for the isotope's tabulated quadrupole moment Q (Stone, IAEA, INDC(NDS)-0833, 2021). A site's number counts its element's sites in the structure's order."], "caution": "Some of these results are doubtful; see the notes after them.", "structure": {"cell": {"a": 7.408, "b": 7.395, "c": 13.222, "alpha": 79.41, "beta": 85.18, "gamma": 60.11}, "sites": [["Mg", "2i", -0.0057, 0.2665, 0.2059], ["Mg", "2i", 0.3337, 0.0702, 0.7949], ["Pd", "1a", 0, 0, 0], ["Pd", "2i", 0.012, 0.11, 0.6386], ["Pd", "2i", 0.3259, 0.4546, 0.6357], ["Pd", "2i", 0.331, 0.3323, 0.9967], ["Pd", "2i", 0.3309, 0.2037, 0.3618], ["Al", "2i", -0.0001, 0.1856, 0.4423], ["Al", "2i", 0.001, 0.3518, 0.9467], ["Al", "2i", 0.0058, 0.5576, 0.3261], ["Al", "2i", 0.1194, 0.8174, 0.1835], ["Al", "2i", 0.3311, 0.6881, 0.9483], ["Al", "2i", 0.3312, 0.5214, 0.4387], ["Al", "2i", 0.3344, 0.1466, 0.5581], ["Al", "2i", 0.3327, 0.9858, 0.0551], ["Al", "2i", 0.3322, 0.8829, 0.3254], ["Al", "2i", 0.3319, 0.391, 0.1818], ["Al", "2i", 0.3448, 0.7664, 0.6732], ["Al", "2i", 0.4576, 0.395, 0.8158]], "relaxed_in": "r²SCAN", "starting_structure": "a guess, made by putting other elements into another crystal's structure, and relaxing or resizing it with learned potentials"}, "values": {"sites": {"Mg1": {"Vzz_1e21_V_per_m2": 0.61, "asymmetry": 0.08, "isotope": "25Mg", "quadrupole_coupling_size_MHz": 2.94, "highest_NQR_line_MHz": 0.882}, "Mg2": {"Vzz_1e21_V_per_m2": 0.63, "asymmetry": 0.22, "isotope": "25Mg", "quadrupole_coupling_size_MHz": 3.01, "highest_NQR_line_MHz": 0.895}, "Pd1": {"Vzz_1e21_V_per_m2": -3.16, "asymmetry": 0.86, "isotope": "105Pd", "quadrupole_coupling_size_MHz": 50.4, "highest_NQR_line_MHz": 13.7}, "Pd2": {"Vzz_1e21_V_per_m2": -2.39, "asymmetry": 0.16, "isotope": "105Pd", "quadrupole_coupling_size_MHz": 38.2, "highest_NQR_line_MHz": 11.4}, "Pd3": {"Vzz_1e21_V_per_m2": -2.14, "asymmetry": 0.01, "isotope": "105Pd", "quadrupole_coupling_size_MHz": 34.1, "highest_NQR_line_MHz": 10.2}, "Pd4": {"Vzz_1e21_V_per_m2": 2.23, "asymmetry": 0.24, "isotope": "105Pd", "quadrupole_coupling_size_MHz": 35.5, "highest_NQR_line_MHz": 10.5}, "Pd5": {"Vzz_1e21_V_per_m2": -2.23, "asymmetry": 0.36, "isotope": "105Pd", "quadrupole_coupling_size_MHz": 35.5, "highest_NQR_line_MHz": 10.4}, "Al1": {"Vzz_1e21_V_per_m2": -0.68, "asymmetry": 0.18, "Vzz_axis": "towards a neighbouring Pd", "isotope": "27Al", "quadrupole_coupling_size_MHz": 2.41, "highest_NQR_line_MHz": 0.717}, "Al2": {"Vzz_1e21_V_per_m2": 2.69, "asymmetry": 0.15, "Vzz_axis": "at 83° to its shortest bond (to Pd)", "isotope": "27Al", "quadrupole_coupling_size_MHz": 9.55, "highest_NQR_line_MHz": 2.85}, "Al3": {"Vzz_1e21_V_per_m2": 3.48, "asymmetry": 0.02, "Vzz_axis": "at 78° to its shortest bond (to Pd)", "isotope": "27Al", "quadrupole_coupling_size_MHz": 12.3, "highest_NQR_line_MHz": 3.7}, "Al4": {"Vzz_1e21_V_per_m2": -1.84, "asymmetry": 0.2, "Vzz_axis": "at 14° to its shortest bond (to Pd)", "isotope": "27Al", "quadrupole_coupling_size_MHz": 6.52, "highest_NQR_line_MHz": 1.94}, "Al5": {"Vzz_1e21_V_per_m2": 3.0, "asymmetry": 0.08, "Vzz_axis": "at 82° to its shortest bond (to Pd)", "isotope": "27Al", "quadrupole_coupling_size_MHz": 10.6, "highest_NQR_line_MHz": 3.19}, "Al6": {"Vzz_1e21_V_per_m2": -0.6, "asymmetry": 0.12, "Vzz_axis": "towards a neighbouring Pd", "isotope": "27Al", "quadrupole_coupling_size_MHz": 2.12, "highest_NQR_line_MHz": 0.635}, "Al7": {"Vzz_1e21_V_per_m2": -0.62, "asymmetry": 0.1, "Vzz_axis": "along c (towards a neighbouring Pd)", "isotope": "27Al", "quadrupole_coupling_size_MHz": 2.21, "highest_NQR_line_MHz": 0.662}, "Al8": {"Vzz_1e21_V_per_m2": 2.7, "asymmetry": 0.05, "Vzz_axis": "along c", "isotope": "27Al", "quadrupole_coupling_size_MHz": 9.57, "highest_NQR_line_MHz": 2.87}, "Al9": {"Vzz_1e21_V_per_m2": 3.33, "asymmetry": 0.05, "Vzz_axis": "at 80° to its shortest bond (to Pd)", "isotope": "27Al", "quadrupole_coupling_size_MHz": 11.8, "highest_NQR_line_MHz": 3.54}, "Al10": {"Vzz_1e21_V_per_m2": -1.74, "asymmetry": 0.15, "Vzz_axis": "at 14° to its shortest bond (to Pd)", "isotope": "27Al", "quadrupole_coupling_size_MHz": 6.15, "highest_NQR_line_MHz": 1.84}, "Al11": {"Vzz_1e21_V_per_m2": 3.47, "asymmetry": 0.06, "Vzz_axis": "at 80° to its shortest bond (to Pd)", "isotope": "27Al", "quadrupole_coupling_size_MHz": 12.3, "highest_NQR_line_MHz": 3.69}, "Al12": {"Vzz_1e21_V_per_m2": -1.68, "asymmetry": 0.31, "Vzz_axis": "at 16° to its shortest bond (to Pd)", "isotope": "27Al", "quadrupole_coupling_size_MHz": 5.94, "highest_NQR_line_MHz": 1.75}}}, "ground_state": {"method": "r²SCAN", "program": "our DFT code", "energy_above_hull_meV_per_atom": 3, "magnetic_order": "none"}, "notes_on_the_results": {"notes": ["By Löwdin's projections, Al11's p orbital along the axis of Vzz holds 0.64 electrons, and the two across it 0.86 each on average; Al3's p orbital along the axis of Vzz holds 0.65 electrons, and the two across it 0.86 each on average; Al9's p orbital along the axis of Vzz holds 0.65 electrons, and the two across it 0.86 each on average. These counts move charge from anions to cations, so they compare only between sites with like neighbours, and to about 0.03 electron. In our tests such counts followed large changes of a gradient, but not always those of about 10%.", "The gradient at Pd1, Pd2, Pd3, Pd4 and Pd5 is what is left of large parts that cancel. In our repeats of gradients over 0.3 × 10²¹ V/m² that passed our other checks, our DFT code's and VASP's sizes differed by over a quarter at 3 of 36 sites of Pd and 12 of 55 of Pt.", "At Mg1, Mg2, Pd1, Pd2, Pd3, Pd4 and Pd5, a coarser mesh of k-points may change the gradient by up to a quarter, or by 0.04 × 10²¹ V/m² where it is small.", "Where the asymmetry is near 1, Vzz's sign and axis say little."]}, "run_times": {"this_property": ["Our DFT code, r²SCAN single point with electric field gradients, 2 runs (37 atoms): 25 s (108 k-points) and 40 s (196 k-points) on 16 vCPUs (AMD EPYC).", "Our DFT code, r²SCAN single point (37 atoms, 168 k-points): 2.5 min on 16 vCPUs (Intel Xeon).", "Together these used 58 vCPU-minutes."]}}